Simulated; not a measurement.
{"formula": "K2Pu3O8(SeO3)2", "space_group": "P-1", "property": "magnetic ground state among collinear orders", "method": {"name": "r²SCAN", "program": "dft", "known_error": "On compounds of Ce, Yb and the actinides in our tests, it told rightly whether a magnet has a net moment or is an antiferromagnet in 29 of 41, and gave moments to 30 of 43 that have no magnetic order."}, "notes": ["The moments are spins alone, and a site's is that within a sphere whose radius is about 0.4 of its atom's shortest bond.", "A label such as Pu1 counts that element's sites, in the structure's order.", "The values with spin–orbit coupling rest on a further run, with no atom moved and the spins started along c. All the others leave it out. A small change in an actinide's spin doesn't show that the coupling matters little.", "A partly filled 5f shell has several states in r²SCAN, and a calculation can end in one that is up to 0.1 eV per atom above the lowest, with another gap and another ranking of the magnetic orders.", "The moments on plutonium are the spins alone, without the orbital moment, which opposes the spin and is usually as large or larger. The real moments on plutonium, and their order, may be quite different, or they may vanish.", "r²SCAN puts the filled 5f levels of plutonium too high and the empty ones too low, so the real gap may be much wider than r²SCAN's, as it was by 1.5 to 2 eV in our tests of three dioxides."], "caution": "Some of these results are doubtful; see the notes after them.", "values": {"magnetic_order": "ferromagnetic", "kind_of_order_is_decided_in_this_method": false, "net_moment_μB_per_formula_unit": 6.0, "magnetisation_T": 0.2, "site_moments_μB": {"Pu1": 1.72, "Pu2": 1.65, "O2": -0.1, "O4": -0.05, "O6": -0.1, "O7": -0.09}, "with_spin_orbit": {"sizes_of_spin_moments_μB": {"Pu": 1.54}, "net_spin_moment_μB_per_formula_unit": 5.59}, "without_it_on_the_same_k_points": {"sizes_of_spin_moments_μB": {"Pu": 1.67}, "net_spin_moment_μB_per_formula_unit": 6.0}, "list_of_orders": [{"order": "spins opposed in none of the Pu2–Pu2 pairs at 3.68 Å, none at 5.88 Å and all at 5.92 Å", "energy_meV_per_magnetic_atom": -1.0}, {"order": "spins opposed in none of the Pu2–Pu2 pairs at 3.68 Å, all at 5.88 Å and none at 5.92 Å", "energy_meV_per_magnetic_atom": -0.9}, {"order": "spins opposed in none of the Pu2–Pu2 pairs at 3.68 Å, all at 5.88 Å and all at 5.92 Å", "energy_meV_per_magnetic_atom": -0.9}, {"order": "parallel spins", "energy_meV_per_magnetic_atom": 0}, {"order": "spins opposed in all of the Pu2–Pu2 pairs at 3.68 Å, none at 5.88 Å and none at 5.92 Å", "energy_meV_per_magnetic_atom": 3.4}]}, "structure": {"cell": {"a": 6.958, "b": 6.826, "c": 8.19, "alpha": 105.57, "beta": 101.37, "gamma": 101.65}, "sites": [["K", "2i", 0.2847, 0.6308, 0.1644], ["Pu", "1a", 0, 0, 0], ["Pu", "2i", 0.406, 0.8158, 0.7732], ["Se", "2i", 0.1561, 0.3126, 0.4391], ["O", "2i", 0.0421, 0.7123, 0.7343], ["O", "2i", 0.0633, 0.2206, 0.9255], ["O", "2i", 0.2837, 0.5682, 0.4829], ["O", "2i", 0.3123, 0.9646, 0.0149], ["O", "2i", 0.2771, 0.174, 0.3088], ["O", "2i", 0.3788, 0.0234, 0.6881], ["O", "2i", 0.4279, 0.6017, 0.8528]], "relaxed_in": "r²SCAN", "starting_structure": "a guess, made by putting other elements into another crystal's structure, and relaxing or resizing it with learned potentials"}, "ground_state": {"method": "r²SCAN", "program": "dft", "energy_above_hull_meV_per_atom": 0}, "notes_on_the_results": {"notes": ["By their coarse meshes of k-points, the list's energies can be several meV off.", "The crystal's relaxation moved far from the starting structure.", "The magnetic order is undecided, since the lowest states are too close to rank with confidence. One of them has opposed spins and no net moment, and the values are for another.", "This is the lowest state found from 19 collinear starts. The list's distances and energies, per Pu, are from rougher runs with fewer k-points, on the structure relaxed from parallel spins. The differences below zero are too small for those runs to tell, and the lowest had no final run. The gap depends on the order: in r²SCAN and on the same k-points, another state, with opposed spins and no net moment, has a gap that is 0.06 eV wider. The list leaves out further states, from +1.5 up."]}}